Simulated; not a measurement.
{"material": "Sb(0001) on Ta-ended TaN(10−11) (tungsten carbide structure)", "family": "metal films on conducting carbides and nitrides", "design": {"metal": "Sb(0001)", "substrate": "theta-TaN(10-11):Ta"}, "interface": "Sb(0001) on Ta-ended TaN(10−11) (tungsten carbide structure)", "metal_structure": "α-arsenic", "model": "A clean film on a clean face, at 0 K. It is strained to a common cell with at least six of its atoms to a layer, and never to a smaller one or a multiple of that, even where the two lattices match, so it usually meets the face at many different sites. The work of adhesion is the work to part them, or twice the metal's surface energy if that is less. The contact angle follows from it by the Young–Dupré equation.", "method": "r²SCAN+rVV10 with PAW at 450 eV, in the DFT code. The learned potential PET-MAD searched for the face's reconstruction and the film's placing, and DFT relaxed the lowest that it found, with the ceramic's lower half held and the film's outer layers rigid. There is no dipole correction. Each material's crystal and surface energy, and an insulator's band edges, were calculated once beforehand, and aren't among this design's timed runs.", "check_against_measurements": {"summary": "The work of adhesion was compared with published wetting, mostly read at second hand (Samsonov 1980, Xiao 1996, Nicholas 1998, Frage 2002, and others). Nearly all is of liquid drops, whose works were divided by 0.78, the median ratio of the liquids' measured tensions to the calculated surface energies. Only six pairs on these crystals were scored, too few for a verdict. Changes between Ag, Cu, Co and Ni on TiN were 0.89 J/m² off, against 1.68 for predicting none. The one change of substrate was 2.7 J/m² off, against a single doubtful angle for Co on ZrN, so the least change is supported only for a change of metal. On TiN and TiC, Ag, Cu, Co and Sn came out 0.5 to 1.2 J/m² too high. Pairs that reacted in the laboratory or were disputed were left out, though some are allowed here, such as Co on TiC. The angle was not scored, and the height is unchecked. Those six are all on the rock salt structure. Two that were found later, Cu on Mo₂C and Ag on Ti₂SnC, were missed by 0.1 and 0.2 J/m². The second was calculated to wet fully, so its value is just twice silver's surface energy. The other structures are unchecked, as are films of Sb, Bi and compounds.", "properties": {"work of adhesion": {"bar": "missed, with an error in a change of 1.30 J/m² where at most 0.45 was allowed, on 4 independent changes where 8 were needed", "least_change_taken_as_resolved": "1.5 J/m²"}}}, "warnings": ["This face's ending names its highest atoms, or an ionic crystal's highest cation, which needn't make up its whole outer plane."], "work_of_adhesion_J_per_m2": 0.6, "work_to_part_J_per_m2": 1.95, "work_to_part_before_sides_relax_J_per_m2": 2.08, "work_to_part_by_PET_MAD_J_per_m2": 1.55, "given_back_as_sides_relax_J_per_m2": {"film": 0.11, "ceramic": 0.03}, "contact_angle_degrees": 0, "metal_surface_energy_J_per_m2": 0.3, "ceramic_surface_energy_mean_of_both_faces_J_per_m2": 3.71, "first_layer_above_highest_ceramic_atom_angstrom": 2.59, "first_layer_to_nearest_ceramic_atom": {"Sb–N": {"least_angstrom": 3.48, "mean_angstrom": 3.52, "film_atoms": 6, "film_atoms_near_the_least": 6, "near_means_within_angstrom": 0.35}, "Sb–Ta": {"least_angstrom": 2.77, "mean_angstrom": 2.8, "film_atoms": 6, "film_atoms_near_the_least": 6, "near_means_within_angstrom": 0.35}}, "in_the_top_angstrom_of_a_cell_of_the_bare_face": "1 Ta and 1 N", "area_angstrom2": 101.2, "film_principal_strains": [0.0532, -0.0126], "angle_as_laid_between_film_shortest_in_plane_bond_and_face_shortest_repeat_degrees": 0.0, "k_mesh": [3, 2, 1], "crystals": ["TaN is indexed in P-6m2, with a = 2.930 Å, c = 2.880 Å, as DFT relaxed it. It started from the Crystallography Open Database's entry 1538016, which PET-MAD relaxed first.", "Sb is indexed in R-3m, with a = 4.328 Å, c = 11.344 Å, as DFT relaxed it. It started from the Crystallography Open Database's entry 9009655, which PET-MAD relaxed first."], "structure_relaxed_by_PET_MAD": {"cell_angstrom": [[-3.134, -8.212, 0.0], [11.28, -2.737, 0.0], [0.0, 0.0, 30.415]], "elements": ["N", "N", "N", "N", "N", "N", "N", "N", "N", "Ta", "Ta", "Ta", "Ta", "Ta", "Ta", "Ta", "Ta", "Ta", "N", "N", "N", "N", "N", "N", "N", "N", "N", "Ta", "Ta", "Ta", "Ta", "Ta", "Ta", "Ta", "Ta", "Ta", "N", "N", "N", "N", "N", "N", "N", "N", "N", "Ta", "Ta", "Ta", "Ta", "Ta", "Ta", "Ta", "Ta", "Ta", "N", "N", "N", "N", "N", "N", "N", "N", "N", "Ta", "Ta", "Ta", "Ta", "Ta", "Ta", "Ta", "Ta", "Ta", "N", "N", "N", "N", "N", "N", "N", "N", "N", "Ta", "Ta", "Ta", "Ta", "Ta", "Ta", "Ta", "Ta", "Ta", "Sb", "Sb", "Sb", "Sb", "Sb", "Sb", "Sb", "Sb", "Sb", "Sb", "Sb", "Sb", "Sb", "Sb", "Sb", "Sb", "Sb", "Sb", "Sb", "Sb", "Sb", "Sb", "Sb", "Sb", "Sb", "Sb", "Sb", "Sb", "Sb", "Sb", "Sb", "Sb", "Sb", "Sb", "Sb", "Sb"], "positions_angstrom": [[2.979, -5.844, 5.5], [-1.13, -5.844, 5.5], [4.024, -3.107, 5.5], [-0.085, -3.107, 5.5], [7.087, -5.844, 5.5], [1.934, -8.582, 5.5], [0.96, -0.37, 5.5], [8.132, -3.107, 5.5], [6.042, -8.582, 5.5], [5.216, -6.698, 5.764], [1.107, -6.698, 5.764], [6.26, -3.96, 5.764], [2.152, -3.96, 5.764], [9.324, -6.698, 5.764], [4.171, -9.435, 5.764], [3.196, -1.223, 5.764], [10.368, -3.96, 5.764], [8.279, -9.435, 5.764], [4.14, -7.854, 7.324], [0.032, -7.854, 7.324], [5.184, -5.117, 7.324], [1.076, -5.117, 7.324], [8.248, -7.854, 7.324], [6.229, -2.38, 7.324], [2.121, -2.38, 7.324], [9.293, -5.117, 7.324], [7.203, -10.591, 7.324], [3.124, -5.898, 7.636], [-0.984, -5.898, 7.636], [4.169, -3.16, 7.636], [0.06, -3.16, 7.636], [7.232, -5.898, 7.636], [2.079, -8.635, 7.636], [1.105, -0.423, 7.636], [8.277, -3.16, 7.636], [6.188, -8.635, 7.636], [2.125, -7.083, 9.235], [-1.984, -7.083, 9.235], [3.169, -4.346, 9.235], [-0.939, -4.346, 9.235], [6.233, -7.083, 9.235], [4.214, -1.608, 9.235], [0.106, -1.608, 9.235], [7.278, -4.346, 9.235], [5.188, -9.82, 9.235], [4.186, -7.87, 9.551], [0.078, -7.869, 9.549], [5.231, -5.133, 9.549], [1.122, -5.132, 9.552], [8.294, -7.868, 9.553], [6.275, -2.395, 9.545], [2.166, -2.395, 9.546], [9.338, -5.133, 9.548], [7.25, -10.606, 9.547], [4.233, -6.324, 11.169], [0.129, -6.316, 11.167], [5.272, -3.584, 11.129], [1.164, -3.585, 11.144], [8.337, -6.325, 11.159], [3.186, -9.055, 11.138], [2.21, -0.844, 11.128], [9.38, -3.583, 11.125], [7.299, -9.052, 11.151], [2.171, -7.1, 11.477], [-1.936, -7.097, 11.468], [3.212, -4.368, 11.468], [-0.896, -4.366, 11.476], [6.277, -7.103, 11.48], [4.255, -1.625, 11.462], [0.144, -1.625, 11.465], [7.316, -4.366, 11.465], [5.232, -9.836, 11.462], [2.272, -5.569, 12.994], [-1.833, -5.576, 12.995], [3.271, -2.819, 12.974], [-0.828, -2.82, 12.978], [6.359, -5.562, 12.986], [1.201, -8.301, 12.978], [0.218, -0.079, 12.975], [7.38, -2.816, 12.972], [5.321, -8.312, 12.982], [4.283, -6.328, 13.386], [0.172, -6.344, 13.384], [5.305, -3.596, 13.343], [1.216, -3.581, 13.352], [8.392, -6.315, 13.374], [3.224, -9.093, 13.351], [2.245, -0.855, 13.343], [9.407, -3.593, 13.34], [7.336, -9.101, 13.365], [7.497, -7.581, 15.871], [5.929, -11.664, 16.089], [10.228, -11.208, 16.058], [14.528, -10.692, 15.946], [8.616, -15.393, 15.931], [12.92, -14.875, 16.048], [9.721, -8.608, 17.453], [8.156, -12.679, 17.586], [12.468, -12.213, 17.545], [5.469, -9.019, 17.484], [10.867, -16.362, 17.484], [3.873, -13.136, 17.555], [5.107, -6.616, 19.624], [3.54, -10.722, 19.624], [7.822, -10.266, 19.624], [12.105, -9.809, 19.624], [6.256, -14.371, 19.624], [10.538, -13.915, 19.624], [7.44, -7.68, 21.134], [5.873, -11.786, 21.134], [10.155, -11.33, 21.134], [14.438, -10.874, 21.134], [8.588, -15.436, 21.134], [12.87, -14.98, 21.134], [9.772, -8.745, 23.405], [8.205, -12.851, 23.405], [12.488, -12.394, 23.405], [5.49, -9.201, 23.405], [10.921, -16.5, 23.405], [3.923, -13.307, 23.405], [5.107, -6.616, 24.916], [3.54, -10.722, 24.916], [7.822, -10.266, 24.916], [12.105, -9.809, 24.916], [6.256, -14.371, 24.916], [10.538, -13.915, 24.916]]}, "structure_relaxed_by_DFT": {"cell_angstrom": [[-3.134, -8.212, 0.0], [11.28, -2.737, 0.0], [0.0, 0.0, 30.415]], "elements": ["N", "N", "N", "N", "N", "N", "N", "N", "N", "Ta", "Ta", "Ta", "Ta", "Ta", "Ta", "Ta", "Ta", "Ta", "N", "N", "N", "N", "N", "N", "N", "N", "N", "Ta", "Ta", "Ta", "Ta", "Ta", "Ta", "Ta", "Ta", "Ta", "N", "N", "N", "N", "N", "N", "N", "N", "N", "Ta", "Ta", "Ta", "Ta", "Ta", "Ta", "Ta", "Ta", "Ta", "N", "N", "N", "N", "N", "N", "N", "N", "N", "Ta", "Ta", "Ta", "Ta", "Ta", "Ta", "Ta", "Ta", "Ta", "N", "N", "N", "N", "N", "N", "N", "N", "N", "Ta", "Ta", "Ta", "Ta", "Ta", "Ta", "Ta", "Ta", "Ta", "Sb", "Sb", "Sb", "Sb", "Sb", "Sb", "Sb", "Sb", "Sb", "Sb", "Sb", "Sb", "Sb", "Sb", "Sb", "Sb", "Sb", "Sb", "Sb", "Sb", "Sb", "Sb", "Sb", "Sb", "Sb", "Sb", "Sb", "Sb", "Sb", "Sb", "Sb", "Sb", "Sb", "Sb", "Sb", "Sb"], "positions_angstrom": [[2.979, -5.844, 5.5], [-1.13, -5.844, 5.5], [4.024, -3.107, 5.5], [-0.085, -3.107, 5.5], [7.087, -5.844, 5.5], [1.934, -8.582, 5.5], [0.96, -0.37, 5.5], [8.132, -3.107, 5.5], [6.042, -8.582, 5.5], [5.216, -6.698, 5.764], [1.107, -6.698, 5.764], [6.26, -3.96, 5.764], [2.152, -3.96, 5.764], [9.324, -6.698, 5.764], [4.171, -9.435, 5.764], [3.196, -1.223, 5.764], [10.368, -3.96, 5.764], [8.279, -9.435, 5.764], [4.14, -7.854, 7.324], [0.032, -7.854, 7.324], [5.184, -5.117, 7.324], [1.076, -5.117, 7.324], [8.248, -7.854, 7.324], [6.229, -2.38, 7.324], [2.121, -2.38, 7.324], [9.293, -5.117, 7.324], [7.203, -10.591, 7.324], [3.124, -5.898, 7.636], [-0.984, -5.898, 7.636], [4.169, -3.16, 7.636], [0.06, -3.16, 7.636], [7.232, -5.898, 7.636], [2.079, -8.635, 7.636], [1.105, -0.423, 7.636], [8.277, -3.16, 7.636], [6.188, -8.635, 7.636], [2.125, -7.083, 9.235], [-1.984, -7.083, 9.235], [3.169, -4.346, 9.235], [-0.939, -4.346, 9.235], [6.233, -7.083, 9.235], [4.214, -1.608, 9.235], [0.106, -1.608, 9.235], [7.278, -4.346, 9.235], [5.188, -9.82, 9.235], [4.182, -7.869, 9.549], [0.073, -7.868, 9.546], [5.228, -5.133, 9.548], [1.118, -5.131, 9.551], [8.29, -7.869, 9.55], [6.272, -2.394, 9.54], [2.164, -2.394, 9.541], [9.337, -5.134, 9.544], [7.246, -10.606, 9.542], [4.237, -6.322, 11.185], [0.126, -6.315, 11.179], [5.277, -3.582, 11.125], [1.168, -3.586, 11.146], [8.342, -6.328, 11.167], [3.187, -9.052, 11.138], [2.212, -0.843, 11.123], [9.384, -3.584, 11.118], [7.298, -9.05, 11.155], [2.168, -7.097, 11.475], [-1.942, -7.096, 11.467], [3.213, -4.36, 11.462], [-0.896, -4.364, 11.478], [6.281, -7.104, 11.483], [4.261, -1.622, 11.455], [0.149, -1.628, 11.454], [7.32, -4.367, 11.455], [5.229, -9.836, 11.457], [2.258, -5.558, 12.994], [-1.858, -5.568, 12.999], [3.293, -2.82, 12.955], [-0.816, -2.821, 12.977], [6.359, -5.559, 12.989], [1.197, -8.296, 12.974], [0.217, -0.089, 12.959], [7.392, -2.826, 12.95], [5.306, -8.31, 12.99], [4.259, -6.313, 13.36], [0.143, -6.35, 13.374], [5.322, -3.597, 13.327], [1.222, -3.572, 13.35], [8.382, -6.296, 13.377], [3.233, -9.078, 13.35], [2.26, -0.858, 13.32], [9.419, -3.602, 13.314], [7.319, -9.124, 13.368], [7.52, -7.631, 15.848], [5.779, -11.595, 16.03], [10.073, -11.294, 16.019], [14.419, -10.826, 15.972], [8.602, -15.405, 15.898], [12.828, -14.751, 16.013], [9.729, -8.67, 17.384], [7.949, -12.6, 17.574], [12.28, -12.208, 17.623], [5.424, -8.978, 17.492], [10.87, -16.406, 17.382], [3.739, -13.014, 17.535], [5.053, -6.576, 19.568], [3.486, -10.682, 19.568], [7.769, -10.226, 19.568], [12.051, -9.77, 19.568], [6.202, -14.332, 19.568], [10.484, -13.875, 19.568], [7.386, -7.641, 21.079], [5.819, -11.746, 21.079], [10.101, -11.29, 21.079], [14.384, -10.834, 21.079], [8.534, -15.396, 21.079], [12.817, -14.94, 21.079], [9.718, -8.705, 23.35], [8.151, -12.811, 23.35], [12.434, -12.355, 23.35], [5.436, -9.161, 23.35], [10.867, -16.461, 23.35], [3.869, -13.267, 23.35], [5.053, -6.576, 24.86], [3.486, -10.682, 24.86], [7.769, -10.226, 24.86], [12.051, -9.77, 24.86], [6.202, -14.332, 24.86], [10.484, -13.875, 24.86]]}, "work_of_adhesion_is_capped": "The calculated work to part is larger than the metal's own work of cohesion, so the work of adhesion is the latter. The work to part is the interface's, and a margin of under about 0.1 J/m² doesn't settle which would break first.", "run_times": ["search of a film's placings with PET-MAD (126 atoms): 162 s on 16 vCPUs (AMD EPYC).", "r²SCAN+rVV10 relaxation of a slab, 5 runs (36 to 126 atoms): 31 to 295 s each on 16 vCPUs (AMD EPYC, Intel Xeon)."]}